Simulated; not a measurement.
{"formula": "Sc3Ni8Pd", "space_group": "R3m", "property": "magnetic ground state among collinear orders", "method": {"name": "r²SCAN", "program": "dft", "known_error": "On metals of V to Ni other than oxides and halides in our tests, it told rightly whether a magnet has a net moment or is an antiferromagnet in 82 of 96, made strong magnets' net moments 14% too large on average, and gave moments to 13 of 22 that have no magnetic order. Its competing phases and elements may have used any of our builds. Put on one zero, their energies agreed within 0.13 meV per atom in nine of ten, but about one magnetic run in fifty ended in another state."}, "notes": ["The moments are spins alone, and a site's is that within a sphere whose radius is about 0.4 of its atom's shortest bond.", "A label such as Sc1 counts that element's sites, in the structure's order.", "Moments that are too large can reverse the polarisation's sign, as they do in iron.", "In our tests r²SCAN made most magnetic metals' net moments too large, a few by over half. A weak moment can be several times too large, and even a large one may not be real."], "caution": "Some of these results are doubtful; see the notes after them.", "structure": {"cell": {"a": 4.794, "c": 23.559}, "sites": [["Sc", "3a", 0, 0, 0], ["Sc", "3a", 0, 0, 0.131], ["Sc", "3a", 0, 0, 0.5167], ["Ni", "3a", 0, 0, 0.3198], ["Ni", "3a", 0, 0, 0.8195], ["Ni", "9b", 0.1667, 0.8333, 0.4033], ["Ni", "9b", 0.1684, 0.8316, 0.9023], ["Pd", "3a", 0, 0, 0.6358]], "relaxed_in": "r²SCAN", "starting_structure": "a calculated one from the Alexandria database"}, "values": {"magnetic_order": "ferromagnetic", "kind_of_order_is_decided_in_this_method": false, "net_moment_μB_per_formula_unit": 1.71, "magnetisation_T": 0.13, "site_moments_μB": {"Sc1": -0.06, "Sc2": -0.08, "Sc3": -0.06, "Ni1": 0.31, "Ni2": 0.3, "Ni3": 0.26, "Ni4": 0.28, "Pd": 0.04}, "spin_polarisation_at_fermi_level_percent": -46, "list_of_orders": [{"order": "parallel spins", "energy_meV_per_magnetic_atom": 0}, {"order": "no moments", "energy_meV_per_magnetic_atom": 3.9}]}, "ground_state": {"method": "r²SCAN", "program": "dft", "energy_above_hull_meV_per_atom": 1}, "notes_on_the_results": {"notes": ["By their coarse meshes of k-points, the list's energies can be several meV off.", "The polarisation is averaged over about 0.1 eV, and is negative since it favours the minority spin.", "The magnetic order is undecided, since the lowest states are too close to rank with confidence. One of them has no moments, and the values are for another. DFT often gives a metal weak moments that the real one lacks, so this one's may not be real.", "This is the lowest state found from ten collinear starts. The list's distances and energies, per Ni, are from rougher runs with fewer k-points, on the structure relaxed from parallel spins. With the full k-points, and relaxed only where that promised a gain, the best other state lies 3.5 meV per Ni higher."]}}